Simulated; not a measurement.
{"formula": "ZnInGaO4", "space_group": "R3m", "property": "a dopant's or impurity's charge states, levels and formation energy", "of": {"defect": "Mg on Zn's site"}, "series": ["Guests on Zn's site in ZnInGaO4 (R3m)", "Mg on Zn's site in different crystals"], "results": {"r²SCAN": {"method": {"name": "r²SCAN supercell at one k-point, searched from several starting structures in PBEsol, corrected for its size, and set against HSE06's band edges, with the energies of the states that are stable or nearly so from a larger supercell of 175 atoms", "program": "VASP 6.6.1 for the supercells and the alignment of the band edges, and our DFT code for the host's permittivities, gap in HSE06 and competing phases, with our own scripts for the search, the relaxations and the size correction", "known_error": "As it's run here, against 16 measured levels of s and p elements on a site (12 in Si or Ge), this method was 0.09 eV off on average, or 7% of the gap (34% at worst), where guessing mid-gap is 31% off. That passed our mark. It gave no value for 2 more. The tests of the method as it's run here weren't blind: the calculation, and our rules for which values count, were refined after results on those cases had been seen, though nothing was fitted to them. Formation energies were checked only for 8 interstitial 3d metals in Si, and were 0.43 eV (16%) from measured ones on average, and mostly too low.", "formation_energies": "They are VASP's, all raised by 0.10 eV, which is our DFT code's difference from it on single points at a charge of 0, each with its own elements. That is because VASP's PAW files here are lighter."}, "values": {"host_band_gap_in_HSE06_eV": 3.03, "stable_charges": [0], "transition_levels": [], "formation_energy_with_fermi_level_at_valence_band_top_eV": {"0": 0.05}, "formation_energy_with_fermi_level_in_mid_gap_eV": 0.05, "growth_for_these_energies": {"favours_the_defect": "most", "chemical_potentials_from_elements_at_0_K_eV": {"Mg": -2.87, "Zn": -0.21}, "in_equilibrium_with": ["the phases into which the crystal would decompose, in its place", "solid ZnO from the Materials Project", "solid MgO from the Materials Project"]}}, "bader_charges": {"method": "Bader's partition of r²SCAN's density in our DFT code, on VASP's structures and spins, in units of e. They are usually much smaller than formal charges.", "by_the_cell's_charge": {"0": {"guest": 1.75, "atom_that_it_replaces": 1.32, "nearest_neighbours": [{"element": "O", "count": 5, "mean_charge": -1.39, "in_the_perfect_crystal": -1.31}]}}}, "second_code": {"method": "Our DFT code repeated the stable states in r²SCAN as single points on VASP's structures and spins, with its own PAW files and its own energies of the elements. It then searched each for a lower electronic state, with the spin free and the atoms held. The structures, the band edges, any change in a larger supercell and any hydrogen-like estimate are taken from the first calculation, so those aren't checked. For a localised carrier only the closed shell at its structure was repeated, since its energy is taken from that.", "formation_energy_from_the_elements_in_mid_gap": {"VASP_eV": -2.71, "dft_eV": -2.61, "difference_as_percent": 3.9}, "search_by_charge": {"0": "It found no state more than 0.05 eV lower."}}}, "HSE06": {"method": {"name": "HSE06 supercell at one k-point, with the atoms relaxed from where r²SCAN left them after a search in PBEsol, and corrected for its size, with r²SCAN's changes of energy in a larger supercell of 175 atoms", "program": "Our DFT code, after the semilocal runs in VASP 6.6.1, with our own scripts for the search, the relaxations and the size correction", "known_error": "As it's run here, against 18 measured levels of s and p elements on a site (13 in Si or Ge), this method was 0.08 eV off on average, or 9% of the gap (36% at worst), and mostly too high, where guessing mid-gap is 32% off. That passed our mark. The tests of the method as it's run here weren't blind: the calculation, and our rules for which values count, were refined after results on those cases had been seen, though nothing was fitted to them."}, "values": {"host_band_gap_eV": 3.06, "stable_charges": null, "transition_levels": [{"charges": "+2/0", "above_valence_band_eV": null, "below_conduction_band_eV": null}]}}, "DD-RSH-CAM": {"method": {"name": "DD-RSH-CAM supercell at one k-point, with the atoms relaxed from where r²SCAN left them after a search in PBEsol, and corrected for its size, with r²SCAN's changes of energy in a larger supercell of 175 atoms", "program": "Our DFT code, after the semilocal runs in VASP 6.6.1, with our own scripts for the search, the relaxations and the size correction", "known_error": "As it's run here, against 16 measured levels of s and p elements on a site (13 in Si or Ge), this method was 0.10 eV off on average, or 10% of the gap (42% at worst), and mostly too high, where guessing mid-gap is 31% off. That passed our mark. It gave no value for 2 more. The tests of the method as it's run here weren't blind: the calculation, and our rules for which values count, were refined after results on those cases had been seen, though nothing was fitted to them."}, "values": {"host_band_gap_eV": 4.49, "stable_charges": null, "transition_levels": [{"charges": "+2/+1", "above_valence_band_eV": null, "below_conduction_band_eV": null}, {"charges": "+1/0", "above_valence_band_eV": null, "below_conduction_band_eV": null}]}}}, "agreement": "This defect has settled charges or levels only in r²SCAN, so no other functional confirms them.", "formation_energy_from_the_elements_in_mid_gap": {"about": "The guest comes from its element at 0 K, and any atom that it replaces returns to its own, so no compound limits their chemical potentials. The Fermi level is in the middle of HSE06's gap, and each method has its own lowest charge there. The elements have r²SCAN's structures and magnetic orders in each method, but for weak moments and moves worth under 0.05 eV, and any change that r²SCAN found in a larger supercell is added in each. Unless it's noted otherwise, the r²SCAN and rev-vdW-DF2 values are VASP's, shifted by our DFT code's difference from it on single points in r²SCAN. The HSE06 value comes from the same code and supercells as its levels, with no dispersion forces. The rev-vdW-DF2 value comes from single points in VASP on r²SCAN's structures and spins, at each charge within 0.5 eV of the lowest in r²SCAN. HSE06's and rev-vdW-DF2's formation energies haven't been checked against measurements.", "r²SCAN": {"program": "VASP, shifted towards our DFT code", "charge": 0, "energy_eV": -2.61}, "HSE06": {"program": "our DFT code", "charge": 0, "energy_eV": -2.47, "by_charge_with_fermi_level_at_valence_band_top_eV": {"0": -2.47}}, "rev-vdW-DF2": {"program": "VASP, shifted towards our DFT code", "charge": 0, "energy_eV": -2.65}, "agreement": {"on_the_sign": "they agree", "spread_eV": 0.18, "spread_as_percent_of_the_mean_size": 7}}, "explaining_quantities": {"about": "These are for the first supercell, and the charges that came out stable, except those whose energy is only an estimate. Each functional relaxes from the last one's structure, and stops once it's predicted to gain under 8 meV more (16 in r²SCAN, after its first step), so distances may be a few hundredths of an Å off its own minimum, or still the last one's. One k-point can split bonds that should be equal, by as much as 6% for a soft centre in a narrow gap, and so a splitting of that size doesn't show a real distortion. A guest's move off its site may be false too. Orbitals are Kohn–Sham ones at the supercell's one k-point, which misses the band edges, and count from that functional's own valence-band top with no correction for the cell's charge, so they aren't transition levels. The nearest atoms needn't all be bonded.", "host_band_edges_on_r²SCAN's_structure_with_the_mean_potentials_aligned": {"r²SCAN": {"valence_band_top_eV": 0.0, "conduction_band_bottom_eV": 1.76}, "HSE06": {"valence_band_top_eV": -0.96, "conduction_band_bottom_eV": 2.07}}, "host_static_permittivity_in_r²SCAN_principal_values": [9.4, 9.4, 13.0], "r²SCAN": {"moments_and_shares": "within VASP's atomic spheres", "nearest_atoms_of_the_replaced_atom_Å": {"O": [1.97, 1.99, 1.99, 1.99]}, "by_charge": {"+1": {"is_settled": false, "nearest_atoms_Å": {"O": [1.97, 1.97, 1.99, 2.0, 2.26]}, "guest_off_its_site_Å": 0.09, "largest_move_of_a_host_atom_Å": 0.38, "percent_of_the_trapped_carrier_on_the_guest": 0}, "0": {"no_atom_moved_in_this_functional": true, "nearest_atoms_Å": {"O": [1.99, 1.99, 1.99, 1.99, 2.36]}, "guest_off_its_site_Å": 0.06, "largest_move_of_a_host_atom_Å": 0.09, "the_cell's_moment_μB": 0, "highest_filled_orbital": {"eV": -0.19, "percent_on_the_guest": 0}, "lowest_empty_orbital": {"eV": 2.75, "percent_on_the_guest": 0}}}}, "HSE06": {"moments_and_shares": "Hirshfeld's and Voronoi's, in our DFT code", "nearest_atoms_of_the_replaced_atom_Å": {"O": [1.98, 2.0, 2.0, 2.0]}, "by_charge": {"+2": {"is_settled": false, "nearest_atoms_Å": {"O": [1.92, 1.92, 1.95, 1.96, 2.05]}, "guest_off_its_site_Å": 0.38, "largest_move_of_a_host_atom_Å": 0.99, "the_cell's_moment_μB": 0, "highest_filled_orbital": {"eV": -0.12, "percent_on_the_guest": 0}, "lowest_empty_orbital": {"eV": 3.85, "percent_on_the_guest": 1}}, "0": {"is_settled": false, "nearest_atoms_Å": {"O": [1.99, 1.99, 1.99, 2.0, 2.37]}, "guest_off_its_site_Å": 0.07, "largest_move_of_a_host_atom_Å": 0.08, "the_cell's_moment_μB": 0, "highest_filled_orbital": {"eV": -0.18, "percent_on_the_guest": 0}, "lowest_empty_orbital": {"eV": 4.06, "percent_on_the_guest": 1}}}}, "DD-RSH-CAM": {"moments_and_shares": "Hirshfeld's and Voronoi's, in our DFT code", "nearest_atoms_of_the_replaced_atom_Å": {"O": [1.99, 2.0, 2.0, 2.0]}, "by_charge": {"+2": {"is_settled": false, "nearest_atoms_Å": {"O": [1.92, 1.92, 1.94, 1.95, 2.03]}, "guest_off_its_site_Å": 0.38, "largest_move_of_a_host_atom_Å": 1.03, "the_cell's_moment_μB": 0, "highest_filled_orbital": {"eV": 0.0, "percent_on_the_guest": 0}, "lowest_empty_orbital": {"eV": 5.33, "percent_on_the_guest": 1}}, "+1": {"is_settled": false, "nearest_atoms_Å": {"O": [1.95, 1.96, 2.0, 2.02, 2.3]}, "guest_off_its_site_Å": 0.11, "largest_move_of_a_host_atom_Å": 0.43, "the_cell's_moment_μB": 1, "moment_on_the_guest_μB": 0.01, "highest_filled_orbital": {"eV": -0.11, "percent_on_the_guest": 0}, "lowest_empty_orbital": {"eV": 4.18, "percent_on_the_guest": 1}}, "0": {"is_settled": false, "nearest_atoms_Å": {"O": [1.99, 1.99, 1.99, 2.01, 2.37]}, "guest_off_its_site_Å": 0.07, "largest_move_of_a_host_atom_Å": 0.08, "the_cell's_moment_μB": 0, "highest_filled_orbital": {"eV": -0.1, "percent_on_the_guest": 0}, "lowest_empty_orbital": {"eV": 5.54, "percent_on_the_guest": 1}}}}}, "structure": {"host": {"relaxed_in": "r²SCAN", "relaxed_by": "our DFT code", "cell": {"a": 3.311, "c": 25.765}, "sites": [["Zn", "3a", 0, 0, 0], ["In", "3a", 0, 0, 0.2157], ["Ga", "3a", 0, 0, 0.4317], ["O", "3a", 0, 0, 0.0977], ["O", "3a", 0, 0, 0.3553], ["O", "3a", 0, 0, 0.5074], ["O", "3a", 0, 0, 0.9235]], "starting_structure": "a calculated one from the Materials Project"}, "defect_in_r²SCAN": {"supercell_vectors_Å": [[-4.966, -8.601, 0.0], [4.966, -8.601, 0.0], [-1.655, -4.779, 8.588]], "the_16_nearest_atoms_from_the_guest_by_charge_Å": {"+1, not settled": [["O", 1.66, -0.94, 0.49], ["O", -1.67, -0.92, 0.49], ["O", 0.01, 0.07, -1.99], ["O", -0.03, 1.99, 0.1], ["O", 0.0, 0.17, 2.25], ["Ga", 1.66, -0.91, 2.44], ["Ga", -1.67, -0.9, 2.44], ["Zn", 1.64, -2.82, -0.12], ["Zn", -1.65, -2.83, -0.04], ["Zn", 3.29, 0.05, -0.07], ["Zn", -3.33, 0.06, -0.04], ["Zn", 1.7, 2.94, -0.09], ["Ga", -0.01, 1.96, 2.79], ["Zn", -1.74, 2.96, -0.15], ["In", -1.64, -0.89, -2.96], ["In", 1.64, -0.91, -3.12]], "0": [["O", 1.67, -0.96, 0.49], ["O", 0.0, 1.93, 0.5], ["O", -1.67, -0.96, 0.5], ["O", -0.01, 0.01, -1.99], ["O", 0.0, 0.0, 2.36], ["Ga", 1.66, -0.96, 2.46], ["Ga", -1.66, -0.96, 2.46], ["Ga", 0.0, 1.92, 2.46], ["Zn", 1.66, -2.87, -0.06], ["Zn", -1.66, -2.87, -0.06], ["Zn", 1.65, 2.87, -0.06], ["Zn", 3.31, 0.0, -0.06], ["Zn", -1.66, 2.87, -0.06], ["Zn", -3.32, 0.0, -0.06], ["In", 1.64, -0.95, -3.07], ["In", -1.65, -0.95, -3.08]]}}}, "notes": {"on all the methods": ["Charges from +2 to −2 were calculated, in a supercell of 63 atoms whose images lie 9.9 Å apart. There, at one mean-value k-point, away from Γ, VASP relaxed 23 defect structures with PBEsol, and then, with r²SCAN, the best at each charge that the defect held. A relaxation stops, often at its first step in the second functional, once it is predicted to gain under 4 meV more in the first or 8 meV in the second (16 after its first step), and that gain is counted. One that runs out of steps may have up to 50 meV left. The size correction (after Kumagai and Oba) uses a static permittivity of 9.4 to 13.0 by axis. Of the structures in PBEsol, 4 began from random distortions, at a charge of 0. Where PBEsol left other forms near the best there, the lowest few were relaxed in r²SCAN too. That stage found no clearly lower state that is counted.", "An electron that might trap itself beside it wasn't sought.", "Only the nearest neighbours are listed, so longer bonds may be left out.", "Every value leaves out spin–orbit coupling, which in r²SCAN narrows the host's gap by 0.02 eV (1%).", "The host was relaxed with its symmetry kept. On a coarser k-mesh that both codes took, VASP's gap with the supercell's PAW files differs from our DFT code's in HSE06 by −0.051 eV (−1.7%), and in DD-RSH-CAM by −0.065 eV (−1.5%). The conduction-band bottom is set by our DFT code's gap, so depths below it from VASP's cells would change by as much against VASP's own.", "DD-RSH-CAM's share of exact exchange comes from the electronic permittivity in r²SCAN, and wasn't made self-consistent. Fitted to the screening in the random-phase approximation on r²SCAN's bands, its inverse range is 1.45 Å⁻¹.", "The search can still miss a lower structure. In 91 settled defects of a random sample, twelve further random starting structures at each charge that they held lowered the least energy at some Fermi level by over 0.1 eV in 11, in r²SCAN's first supercell. The median of those falls was 0.4 eV (17% of the gap), and the largest 1.9 eV. Counting unstable charges too, 27 of 424 states fell by over 0.1 eV. This record's values include no such further random structures.", "To scale any error here, 0.1 eV is 3.3% of this crystal's gap in HSE06. The tests and other runs of ours that the methods' notes cite mostly used earlier builds of the programs."], "on r²SCAN": ["Aligned by the mean electrostatic potential, HSE06's valence-band top lies 0.96 eV below r²SCAN's, and its conduction-band bottom 0.32 eV above r²SCAN's, whose gap is 1.76 eV with the supercell's settings. Unless it is said below, a deep level stays put while those edges move, so its depth changes by that edge's shift.", "With r²SCAN, VASP also relaxed the states that are stable or nearly so in a larger supercell, of 175 atoms whose images lie 12.8 Å apart, and corrected them likewise. That changed their energies by +0.10 eV at +1 with the hole trapped and 0.00 eV at 0. The results include those changes, while the structures and the relaxation that follows a capture are the first cell's. Any other charge takes the change of the nearest one that was repeated without a trapped carrier. Counting from the valence-band top, the first cell alone gave (+1/0) at 0.31 eV. Not all of that is settled.", "At a charge of 0, it has 5 O at 1.99 to 2.36 Å, where Zn had 5 O at 1.97 to 2.52 Å. At a charge of +1 the defect has the localised hole. 73% of its orbital is on one O. The O's bond to Ga, of 1.97 Å, lengthens by 0.71 Å, its 2 bonds to Zn, of 1.98 Å, hardly change, and its bond to Mg, of 1.99 Å, hardly changes. The O moves 0.44 Å relative to those neighbours.", "At a charge of +2 it or the atoms near it can rearrange, but the best such structure that was found misses being stable by 0.47 eV where it comes nearest: it has 5 O at 1.92 to 2.07 Å, where Zn had 4 O at 1.99 Å, and lies 0.4 Å off the site, and 2 O atoms have moved 0.8 Å off their sites, and two O have formed a bond of 1.58 Å.", "These energies put the crystal 22 meV per atom above its competing phases of other formulas, which is within the functional's error, so it is taken as level with them, which narrows the chemical potentials' range or fixes them.", "The following capture's numbers are only for information, and aren't settled, since the energy of one of its two charges isn't. At a charge of +1 the defect can capture an electron from the conduction-band bottom, which frees 2.82 eV. The atoms then move, by 4.7 amu^½ Å in mass-weighted distance, and give 1.48 eV to phonons, so the emission peaks at 1.33 eV. Of that relaxation, 0.31 eV is the correction for the cell's size, mostly for the ions' polarisation beyond it. The motion and its forces are only those within the cell. By the forces that set off that motion, the phonons' mean energy is 37 meV, and so the Huang–Rhys factor is 40. That makes the band 0.55 eV wide at half its height in the cold, and 0.70 eV at 300 K. The two states' parabolas cross 0.30 eV up, which is the classical barrier to capture without light. Any error in HSE06's gap passes into these energies.", "A hole traps itself beside it by 0.21 eV, and in the perfect crystal by perhaps 0.25 eV, so the defect hardly binds it, and the energy and levels at a charge of +1 aren't counted.", "These numbers aren't settled, and are only for information. With the Fermi level at the valence-band top, the formation energy came out at 0.32 eV at a charge of +2 and −0.16 eV at +1. A localised carrier's energy is from an orbital of the distorted cell without it, and moves with its band edge from r²SCAN to HSE06. Counted from the valence-band top, the runs put the level (+1/0) at 0.21 eV.", "O₂ is taken as no richer than at 1000 K and 1 bar, and all else is at 0 K.", "HSE06 often makes so wide a gap too narrow, by a few tenths of an eV or, in the widest, by over 2 eV, so levels may lie further from one edge or both than is given, and one just inside the true gap may be missed. The edges' error also passes into the formation energies of charged states, and of those with a shallow or localised carrier.", "The chemical potentials rest on energies at 0 K in r²SCAN, by our DFT code, of the elements, the host and any competing phases, each relaxed within its symmetry and searched for lower magnetic states in small cells. Those phases were picked from lists of known and predicted crystals by earlier calculations and learned potentials' estimates, so one may have been missed. Unmeasured cells that seem to be only the host with a little of the guest weren't counted.", "The formation energy depends only on the difference between the two chemical potentials, and other pairs may give the same."], "on HSE06": ["Our DFT code then relaxed the perfect cell and three of the defect's structures in HSE06, on the same lattice. The perfect cell's atoms moved by up to 0.01 Å, which gained 0.02 eV, and the defect's structures were given the same moves beforehand. The valence-band top and the gap of 3.06 eV are HSE06's by our DFT code for the crystal's own cell, whose atoms were relaxed likewise, but on a k-mesh and with its symmetry kept. That widened the gap by 0.03 eV.", "The study in r²SCAN has these doubts. A hole traps itself beside it by 0.21 eV, and in the perfect crystal by perhaps 0.25 eV, so the defect hardly binds it, and the energy and levels at a charge of +1 aren't counted. The hybrid started only from its structures, so a level beside a charge of +1 isn't settled here either.", "At each structure's end our DFT code searched for a lower electronic state, with the net spin free. The atoms were held in that search, so it can miss a state that is lower only once they have moved. For the states that count it found none more than 0.03 eV lower.", "With r²SCAN, VASP also relaxed the states that are stable or nearly so in a larger supercell, of 175 atoms whose images lie 12.8 Å apart, and corrected them likewise. That changed their energies by +0.10 eV at +1 and 0.00 eV at 0. HSE06 wasn't run in that cell, and its energies at those charges are given the same changes. Any other charge takes the change of the nearest one that was repeated without a trapped carrier. Where its own hole is spread and not trapped, that state takes the change of the one without it.", "As the Fermi level rises through the gap, the defect's charge seems to go from +2 to 0. (+2/0) isn't settled, and came out 0.04 eV above the valence-band top and 3.01 eV below the conduction-band bottom. It takes more than one electron at once, but there the charge +1 lies 0.00 eV higher, so near that a negative U isn't shown. No negative state was found to be stable in the gap.", "Counting from the valence-band top, the study from r²SCAN's energies, in HSE06's gap of 3.03 eV on r²SCAN's structure, has (+1/0) at 0.21 eV. That study's energy at a charge of +1 isn't plain r²SCAN's, whose self-interaction tends to spread a carrier. The trapped hole's energy is taken from its orbital, as calculated in the same structure without that carrier. Not all of that study's levels are settled.", "At a charge of 0, it has 5 O at 1.99 to 2.37 Å, where Zn had 5 O at 1.98 to 2.52 Å. At a charge of +2, it has 5 O at 1.92 to 2.05 Å, where Zn had 4 O at 1.99 Å, and lies 0.4 Å off the site, and 2 O atoms have moved 0.8 to 1.0 Å off their sites, and two O have formed a bond of 1.49 Å.", "The defect's own relaxation in HSE06 gained 0.13 eV at +2, 0.04 eV at +1 and 0.00 eV at 0.", "That near the valence-band top, and at so high a charge, (+2/0) may not lie in the gap at all, given the error of the correction for the cell's size.", "HSE06 often makes so wide a gap too narrow, by a few tenths of an eV or, in the widest, by over 2 eV, so levels may lie further from one edge or both than is given, and one just inside the true gap may be missed.", "At a charge of +2, some of the holes are in a bond between the host's own O atoms. In HSE06 the lowest such bond that we found in the perfect crystal, calculated likewise, has its own level (+2/0) 0.03 eV above the valence-band top.", "This Mg has no valence electron left to give once the defect's charge is 0, so at +2 the further holes are on the host's atoms."], "on DD-RSH-CAM": ["Our DFT code then relaxed the perfect cell and three of the defect's structures in DD-RSH-CAM, on the same lattice. The perfect cell's atoms moved by up to 0.02 Å, which gained 0.06 eV, and the defect's structures were given the same moves beforehand. The valence-band top and the gap of 4.49 eV are DD-RSH-CAM's by our DFT code for the crystal's own cell, whose atoms were relaxed likewise, but on a k-mesh and with its symmetry kept. That widened the gap by 0.06 eV. DD-RSH-CAM's share of exact exchange falls from 100% at short range to 24% at long range, which is the inverse of the crystal's electronic permittivity, and is half way between at 0.3 Å.", "The study in r²SCAN has these doubts. A hole traps itself beside it by 0.21 eV, and in the perfect crystal by perhaps 0.25 eV, so the defect hardly binds it, and the energy and levels at a charge of +1 aren't counted. The hybrid started only from its structures, so a level beside a charge of +1 isn't settled here either.", "At each structure's end our DFT code searched for a lower electronic state, with the net spin free. The atoms were held in that search, so it can miss a state that is lower only once they have moved. For the states that count it found none more than 0.03 eV lower.", "With r²SCAN, VASP also relaxed the states that are stable or nearly so in a larger supercell, of 175 atoms whose images lie 12.8 Å apart, and corrected them likewise. That changed their energies by +0.10 eV at +1 and 0.00 eV at 0. DD-RSH-CAM wasn't run in that cell, and its energies at those charges are given the same changes. Any other charge takes the change of the nearest one that was repeated without a trapped carrier. Where its own hole is spread and not trapped, that state takes the change of the one without it.", "As the Fermi level rises through the gap, the defect's charge seems to go from +2 to +1, then 0. (+2/+1) isn't settled, and came out 1.03 eV above the valence-band top and 3.46 eV below the conduction-band bottom. (+1/0) isn't settled, and came out 1.39 eV above the valence-band top and 3.10 eV below the conduction-band bottom. No negative state was found to be stable in the gap.", "Counting from the valence-band top, the study from r²SCAN's energies, in HSE06's gap of 3.0 eV, has (+1/0) at 0.21 eV. That puts (+1/0) 2.82 eV below HSE06's conduction-band bottom. That study's energy at a charge of +1 isn't plain r²SCAN's, whose self-interaction tends to spread a carrier. The trapped hole's energy is taken from its orbital, as calculated in the same structure without that carrier. Not all of that study's levels are settled.", "At a charge of 0, it has 5 O at 1.99 to 2.37 Å, where Zn had 5 O at 1.99 to 2.52 Å. At a charge of +1, with one unpaired electron and 86% of the atoms' spin on one O, it has 5 O at 1.95 to 2.30 Å, where Zn had 4 O at 2.00 Å. At a charge of +2, it has 5 O at 1.92 to 2.03 Å, where Zn had 4 O at 2.00 Å, and lies 0.4 Å off the site, and 2 O atoms have moved 0.8 to 1.0 Å off their sites, and two O have formed a bond of 1.47 Å.", "The defect's own relaxation in DD-RSH-CAM gained 0.25 eV at +2, 0.07 eV at +1 and 0.00 eV at 0.", "The following capture's numbers are only for information, and aren't settled, since its level isn't. At a charge of +1 the defect can capture an electron from the conduction-band bottom, which frees 3.10 eV. The atoms then move, by 4.6 amu^½ Å in mass-weighted distance, and give 1.85 eV to phonons, so the emission peaks at 1.25 eV. Of that relaxation, 0.33 eV is the correction for the cell's size, mostly for the ions' polarisation beyond it. The motion and its forces are only those within the cell. By the forces that set off that motion, the phonons' mean energy is 40 meV, and so the Huang–Rhys factor is 46. That makes the band 0.64 eV wide at half its height in the cold, and 0.79 eV at 300 K. The two states' parabolas cross 0.21 eV up, which is the classical barrier to capture without light. Any error in DD-RSH-CAM's gap passes into these energies.", "In our tests on oxides of Zn, Cd or main-group metals, DD-RSH-CAM's gap was usually wider than the measured one, in nine of them by 0.7 eV on average. So this gap may be too wide, and levels may lie nearer one edge or both than is given.", "The search can miss holes that are trapped on separate anions, and the hybrid was given a further start for them only where its notes say so, on one choice of atoms. So a state with several holes may lie lower than any here, by some tenths of an eV or more, which would move or add levels on the valence band's side.", "At a charge of +2, some of the holes are in a bond between the host's own O atoms. In DD-RSH-CAM the lowest such bond that we found in the perfect crystal, calculated likewise, has its own level (+2/0) 1.17 eV above the valence-band top.", "This Mg has no valence electron left to give once the defect's charge is 0, so at +2 the further holes are on the host's atoms."]}, "run_times": ["HSE06 single point, with a search for lower states, in our DFT code (63 atoms): 171 s on 8 vCPUs (AMD EPYC).", "HSE06 relaxation, with a search for lower states, in our DFT code (63 atoms): 124 s on 8 vCPUs (AMD EPYC).", "HSE06 band edges of the host in our DFT code (7 atoms): 11 s on 16 vCPUs (AMD EPYC).", "HSE06 relaxation of the host's own cell in our DFT code (7 atoms): 36 s on 8 vCPUs (AMD EPYC).", "HSE06 band edges of the host in our DFT code (7 atoms): 19 s on 8 vCPUs (AMD EPYC).", "HSE06 relaxation, with a search for lower states, in our DFT code, 3 runs (63 atoms): 21 to 27 s each on one H200.", "DD-RSH-CAM single point, with a search for lower states, in our DFT code (63 atoms): 296 s on 8 vCPUs (AMD EPYC).", "DD-RSH-CAM relaxation, with a search for lower states, in our DFT code (63 atoms): 214 s on 8 vCPUs (AMD EPYC).", "DD-RSH-CAM band edges of the host in our DFT code (7 atoms): 19 s on 16 vCPUs (AMD EPYC).", "DD-RSH-CAM relaxation of the host's own cell in our DFT code (7 atoms): 60 s on 8 vCPUs (AMD EPYC).", "DD-RSH-CAM band edges of the host in our DFT code (7 atoms): 63 s on 8 vCPUs (Intel Xeon).", "DD-RSH-CAM relaxation, with a search for lower states, in our DFT code, 3 runs (63 atoms): 25 to 33 s each on one H200.", "DD-RSH-CAM single point, with a search for lower states, in our DFT code (63 atoms): 14 s on one H200.", "HSE06 single point of a reference in our DFT code, 2 runs (2 atoms): 24 to 28 s each on 8 vCPUs (AMD EPYC).", "r²SCAN single point, with a search for lower states, in our DFT code, 3 runs (63 atoms): 30 to 39 s each on 8 vCPUs (AMD EPYC).", "r²SCAN single point of a reference in our DFT code, 2 runs (2 atoms): 4 to 6 s each on 8 vCPUs (AMD EPYC)."]}